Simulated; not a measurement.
{"formula": "Ac3Pt4Si2", "space_group": "C2/m", "property": "plasma frequency and Fermi velocity", "method": {"name": "r²SCAN", "program": "The DFT code and BoltzTraP2 26.3.1", "known_error": "In our tests on 28 metals, its plasma frequencies missed the measured ones by 13% in the median and were mostly too high, most of all in the magnets Fe and FeSn, at 1.7 and 2.6 times the measured."}, "notes": ["BoltzTraP2 interpolated the bands from 2023 irreducible k-points. The sums over the Fermi surface are at 300 K, without spin–orbit coupling. The plasma frequency is Drude's, unscreened. All electrons are taken to have one mean free path λ, which isn't calculated. Correlations that make electrons heavier are left out."], "values": {"plasma_frequency_eV": 3.14, "rms_fermi_velocity_1e5_m_per_s": 3.99, "resistivity_times_mean_free_path_1e-16_ohm_m2": 23.0, "lowest_plasma_frequency_eV": 2.19, "highest_plasma_frequency_eV": 3.86, "resistivity_times_mean_free_path_along_best_axis_1e-16_ohm_m2": 17.4, "resistivity_times_mean_free_path_along_worst_axis_1e-16_ohm_m2": 34.8}, "structure": {"cell": {"a": 11.681, "b": 4.308, "c": 8.791, "beta": 101.4}, "sites": [["Ac", "2a", 0, 0, 0], ["Ac", "4i", 0.3339, 0, 0.3292], ["Pt", "4i", 0.0604, 0, 0.3768], ["Pt", "4i", 0.2876, 0, 0.9239], ["Si", "4i", 0.3912, 0, 0.7146]], "relaxed_in": "r²SCAN", "starting_structure": "a calculated one from the Alexandria database"}, "ground_state": {"method": "r²SCAN", "program": "dft", "energy_above_hull_meV_per_atom": 18, "magnetic_order": "none"}, "notes_on_the_results": {"notes": ["The plasma frequency is 3.86 eV along b, 3.13 at 21° from [10−1] and 2.19 at 5° from [101], with a root mean square of 3.14. On their own k-mesh, these sums have 0.57 states per eV and atom at the Fermi level.", "The resistivity times λ is 17.4 × 10⁻¹⁶ Ω m² along b, 22.8 at 21° from [10−1] and 34.8 at 5° from [101], with a harmonic mean of 23.0."]}, "run_times": {"this_property": ["r²SCAN single point with band energies, 8 runs (9 atoms, 200 k-points): from 21 s (bands at 112 k-points) to 1.9 min (bands at 1,011 k-points) on 16 vCPUs (Intel Xeon), summing to 7.4 min.", "BoltzTraP2, band interpolation and Boltzmann transport, 4 runs (9 atoms): from 3 s (7 bands, 296 irreducible k-points) to 19 s (7 bands, 2,023 irreducible k-points) on 4 vCPUs (AMD EPYC), summing to 33 s.", "Together these used 2.0 vCPU-hours."]}}